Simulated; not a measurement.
{"formula": "Ac2MgVO6", "space_group": "R-3", "property": "relaxed structure and formation energy", "method": {"name": "r²SCAN+U (U = 1 eV on V)", "program": "dft", "known_error": "On oxides and halides with a U in our tests, it missed measured formation enthalpies by 0.03 eV per atom and volumes by 1% on average."}, "notes": ["A learned potential took the relaxation's first steps, and DFT finished it. No distortion of lower symmetry was looked for, except any that an order of spins or orbitals brings, so the crystal may be unstable against one.", "The values with spin–orbit coupling rest on a further run, with no atom moved and the spins started along c. All the others leave it out.", "The hull is built from a list of measured and predicted phases of these elements, in the same method. Most of those were relaxed by a learned potential and then loosely by DFT, which in a few left the potential's cell as it was.", "The energies of the metals with a U, and of O₂, F₂ and Cl₂, each have a shift that is fitted to measured formation enthalpies.", "The formation energy is relative to hcp Mg, fcc Ac, V's fitted energy and O₂'s fitted energy.", "Our list of phases has no other structure of this formula, so none was compared.", "Actinium has no stable isotope, so this crystal is radioactive.", "In our tests on six oxides and oxyhalides of Ti or V with one d electron, the gap in r²SCAN with a U was 0.1 to 0.7 eV too narrow in three, but about 0.8 too wide in the three whose measured gaps are only 0.1 to 0.2 eV.", "r²SCAN+U can choose the wrong magnetic order, or give one to a crystal that really has none.", "A U can give moments to a compound with one d electron that really has none, as it does the metal SrVO₃, and VO₂, whose ions really pair."], "caution": "Some of these results are doubtful; see the notes after them.", "structure": {"cell": {"a": 5.641, "c": 13.565}, "sites": [["Mg", "3a", 0, 0, 0], ["Ac", "6c", 0, 0, 0.2503], ["V", "3b", 0, 0, 0.5], ["O", "18f", 0.0092, 0.4641, 0.247]], "relaxed_in": "r²SCAN+U (U = 1 eV on V)", "before_relaxation": {"source": "a calculated one, made by putting other elements into a structure from the Materials Project or the Crystallography Open Database and relaxing it with the learned potential PET-OMat", "space_group": "R-3", "cell": {"a": 5.701, "c": 13.676}, "sites": [["Mg", "3a", 0, 0, 0], ["Ac", "6c", 0, 0, 0.2504], ["V", "3b", 0, 0, 0.5], ["O", "18f", 0.0109, 0.4534, 0.2483]]}}, "values": {"formation_energy_eV_per_atom": -3.361, "energy_above_hull_meV_per_atom": 0, "band_gap_eV": 1.2, "gap_is_direct": false, "least_direct_gap_eV": 1.25, "density_g_per_cm3": 8.33, "volume_Å3_per_atom": 12.46, "magnetic_order": "ferromagnetic", "kind_of_order_is_decided_in_this_method": true, "net_moment_μB_per_formula_unit": 1.0, "formation_energy_with_spin_orbit_eV_per_atom": -3.356, "band_gap_with_spin_orbit_eV": 1.2, "dimensions_of_bonding": 3, "is_polar": false, "nearest_neighbours_Å": {"V–O": 1.94, "Mg–O": 2.05, "Ac–O": 2.59}, "neighbours": {"Mg": "6 O at 2.05 Å [MgO₆ octahedron]", "Ac": "12 O at 2.59 to 3.05 Å [AcO₁₂ cuboctahedron]", "V": "6 O at 1.94 Å [VO₆ octahedron]", "O": "1 V at 1.94 Å, 1 Mg at 2.05 Å and 4 Ac at 2.59 to 3.05 Å"}, "shortest_distances_of_other_pairs_Å": {"Ac–V": 3.39, "Mg–Ac": 3.4, "Ac–Ac": 3.96, "Mg–V": 3.96}, "lowest_mixture_of_other_formulas": [{"formula": "AcVO4", "space_group": "I4_1/amd", "share_of_atoms": 0.3, "formation_energy_eV_per_atom": -3.22, "structure_is_by_analogy": true}, {"formula": "Ac2O3", "space_group": "P-3m1", "share_of_atoms": 0.25, "formation_energy_eV_per_atom": -3.688, "structure_is_from": "the Materials Project"}, {"formula": "AcVO3", "space_group": "Pnma", "share_of_atoms": 0.25, "formation_energy_eV_per_atom": -3.262, "structure_is_by_analogy": true}, {"formula": "MgO", "space_group": "Fm-3m", "share_of_atoms": 0.2, "formation_energy_eV_per_atom": -3.047, "structure_is_from": "the Materials Project"}], "energy_above_that_mixture_meV_per_atom": -48}, "notes_on_the_results": {"notes": ["Through its 6 O, Mg shares faces with 8 Ac, and corners with 6 V. Through its 12 O, Ac shares faces with 4 Mg, 6 Ac and 4 V, and corners with 12 Ac. Through its 6 O, V shares faces with 8 Ac, and corners with 6 Mg.", "The relaxed crystal is itself among the listed phases, one built by analogy with a form of La₂MgVO₆.", "Occupations of the d shells' natural orbitals, out of 1 for each spin, with U = 1 eV on V: V, majority 0.97, 0.34 × 2, 0.21 × 2 and minority 0.31 × 2, 0.17 × 2, 0.13.", "The electrons with a U may settle in several states, and this is the lowest that a search found in this cell.", "The band gap is indirect, from a point near k = (0.28, 0.42, 0.44) to a point near k = (0.11, 0.14, 0.22). Both edges of the gap belong to the majority spin. The least direct gap within one spin lies at a point near k = (0.28, 0.17, 0.44). Here k is in the reciprocal axes of the conventional cell."]}, "run_times": {"relaxation_and_ground_state": ["r²SCAN+U single point, 10 runs: from 5 s (10 atoms, 50 k-points, spin-polarised, light settings) to 2.6 min (40 atoms, 16 k-points, spin-polarised, light settings) on 4 vCPUs, summing to 5.7 min.", "r²SCAN+U single point, 3 runs (spin-polarised): from 7 s (20 atoms, 32 k-points, light settings) to 2.6 min (40 atoms, 128 k-points) on 16 vCPUs (AMD EPYC), summing to 2.9 min.", "r²SCAN+U single point (20 atoms, 256 k-points, spin-polarised): 23 s on one H100 GPU.", "r²SCAN+U search for the lowest filling of the orbitals, 2 runs (10 atoms, 3×3×3 k-mesh, spin-polarised, light settings): 8 to 33 s each on 4 vCPUs (Intel Xeon).", "r²SCAN+U relaxation (10 atoms, 4×4×4 k-mesh, spin-polarised, 8 steps): 45 s on 4 vCPUs (AMD EPYC).", "r²SCAN+U single point with band energies, 2 runs (10 atoms, spin-polarised): 14 s (4×4×4 k-mesh, bands at 17 k-points) and 94 s (8×8×8 k-mesh, bands at 90 k-points) on 4 vCPUs.", "r²SCAN+U single point with band energies (10 atoms, 8×8×8 k-mesh, bands at 57 k-points, spin-polarised): 6 s on one H100 GPU.", "r²SCAN+U single point with band energies (10 atoms, 8×8×8 k-mesh, bands at 19 k-points, spin-polarised): 12 s on 16 vCPUs (AMD EPYC).", "r²SCAN+U+SOC single point with band energies (10 atoms, 4×4×4 k-mesh, bands at 17 k-points): 25 s on 16 vCPUs (AMD EPYC).", "Together these used 92 vCPU-minutes and 29 s of an H100."]}}